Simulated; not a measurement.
{"formula": "Ru2AuZn9", "space_group": "P4/mmm", "property": "plasma frequency and Fermi velocity", "method": {"name": "r²SCAN", "program": "The DFT code and BoltzTraP2 26.3.1", "known_error": "In our tests on 28 metals, its plasma frequencies missed the measured ones by 13% in the median and were mostly too high, most of all in the magnets Fe and FeSn, at 1.7 and 2.6 times the measured."}, "notes": ["BoltzTraP2 interpolated the bands from 1944 irreducible k-points. The sums over the Fermi surface are at 300 K, without spin–orbit coupling. The plasma frequency is Drude's, unscreened. All electrons are taken to have one mean free path λ, which isn't calculated. Correlations that make electrons heavier are left out."], "values": {"plasma_frequency_eV": 4.57, "rms_fermi_velocity_1e5_m_per_s": 5.76, "resistivity_times_mean_free_path_1e-16_ohm_m2": 14.7, "lowest_plasma_frequency_eV": 3.68, "highest_plasma_frequency_eV": 4.96, "resistivity_times_mean_free_path_along_best_axis_1e-16_ohm_m2": 12.7, "resistivity_times_mean_free_path_along_worst_axis_1e-16_ohm_m2": 21.2}, "structure": {"cell": {"a": 3.788, "c": 11.632}, "sites": [["Ru", "2g", 0, 0, 0.3467], ["Au", "1a", 0, 0, 0], ["Zn", "1c", 0.5, 0.5, 0], ["Zn", "2e", 0, 0.5, 0.5], ["Zn", "2h", 0.5, 0.5, 0.3338], ["Zn", "4i", 0, 0.5, 0.1779]], "relaxed_in": "r²SCAN", "starting_structure": "a calculated one from the Alexandria database"}, "ground_state": {"method": "r²SCAN", "program": "dft", "energy_above_hull_meV_per_atom": 30, "magnetic_order": "none"}, "notes_on_the_results": {"notes": ["The plasma frequency is 4.96 eV in the ab plane and 3.68 along c, with a root mean square of 4.57. On their own k-mesh, these sums have 0.34 states per eV and atom at the Fermi level.", "The resistivity times λ is 12.7 × 10⁻¹⁶ Ω m² in the ab plane and 21.2 along c, with a harmonic mean of 14.7."]}, "run_times": {"this_property": ["r²SCAN single point with band energies (12 atoms, 256 k-points, bands at 56 k-points): 19 s on 4 vCPUs (AMD EPYC).", "r²SCAN single point with band energies, 9 runs (12 atoms, 256 k-points): from 9 s (bands at 126 k-points) to 26 s (bands at 972 k-points) on 16 vCPUs (AMD EPYC), summing to 3.0 min.", "BoltzTraP2, band interpolation and Boltzmann transport, 5 runs (12 atoms, 8 bands): from 7 s (56 irreducible k-points) to 29 s (1,944 irreducible k-points) on 4 vCPUs (AMD EPYC), summing to 64 s.", "Together these used 54 vCPU-minutes."]}}